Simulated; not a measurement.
{"formula": "NiRh2Te2", "space_group": "Ibam", "property": "electric field gradients and quadrupole couplings", "method": {"name": "r²SCAN", "program": "our DFT code", "known_error": "In our tests on 74 crystals, 83 quadrupole couplings of various elements lay typically 10% from the measured ones, and within 25% four times in five, though small ones can be far off."}, "notes": ["The gradients are for atoms at rest. Vzz is the tensor's principal value of largest size. A coupling is the size of eQVzz/h, for the isotope's tabulated quadrupole moment Q (Stone, IAEA, INDC(NDS)-0833, 2021).", "Spin–orbit coupling is left out, which can move the gradients at and beside Te. In our tests it moved some heavy elements' by next to nothing, and Bi's in Bi₂Se₃ by over half.", "The gradient at Ni is less sure than the known error says. In our repeats of gradients over 0.3 × 10²¹ V/m² that passed our other checks, our DFT code's and VASP's sizes differed by over a quarter at 17 of 48 sites of Ni and 12 of 44 of Ir, against 4% of all others."], "caution": "Some of these results are doubtful; see the notes after them.", "values": {"sites": {"Ni": {"Vzz_1e21_V_per_m2": -4.17, "asymmetry": 0.48, "Vzz_axis": "along c (towards a neighbouring Ni)", "isotope": "61Ni", "quadrupole_coupling_size_MHz": 16.3, "highest_NQR_line_MHz": 8.48}, "Rh": {"Vzz_1e21_V_per_m2": 4.63, "asymmetry": 0.47}, "Te": {"Vzz_1e21_V_per_m2": 6.76, "asymmetry": 0.68}}}, "structure": {"cell": {"a": 6.337, "b": 10.803, "c": 5.075}, "sites": [["Ni", "4a", 0, 0, 0.25], ["Rh", "8j", 0.1345, 0.3916, 0], ["Te", "8j", 0.2346, 0.1464, 0]], "relaxed_in": "r²SCAN", "starting_structure": "a calculated one from the Open Quantum Materials Database"}, "ground_state": {"method": "r²SCAN", "program": "our DFT code", "energy_above_hull_meV_per_atom": 32, "magnetic_order": "none"}, "notes_on_the_results": {"notes": ["By Löwdin's projections, Ni's d orbitals hold 8.97 electrons, and dxy + dx²−y² − (dxz + dyz)/2 − dz² is −0.04, with z along the axis of Vzz. These counts move charge from anions to cations, so they compare only between sites with like neighbours, and to about 0.03 electron. A positive imbalance makes Vzz more positive, but uneven p orbitals, which aren't counted, often outweigh it.", "At Rh and Te, a coarser mesh of k-points may change the gradient by up to a quarter, or by 0.04 × 10²¹ V/m² where it is small."]}, "run_times": {"this_property": ["Our DFT code, r²SCAN single point with electric field gradients, 2 runs (10 atoms): 18 s (1,080 k-points) and 33 s (2,400 k-points) on 16 vCPUs (AMD EPYC).", "Our DFT code, r²SCAN single point (10 atoms, 576 k-points): 44 s on 4 vCPUs (AMD EPYC).", "Together these used 17 vCPU-minutes."]}}